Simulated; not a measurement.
{"formula": "GeOSe", "space_group": "C2", "property": "electric field gradients and quadrupole couplings", "method": {"name": "r²SCAN+rVV10", "program": "dft", "known_error": "In our tests on 74 crystals, 83 quadrupole couplings of various elements lay typically 10% from the measured ones, and within 25% four times in five, though small ones can be far off."}, "notes": ["The gradients are for atoms at rest. Vzz is the tensor's principal value of largest size. A coupling is the size of eQVzz/h, for the isotope's tabulated quadrupole moment Q (Stone, IAEA, INDC(NDS)-0833, 2021).", "The remaining notes are on the crystal's structure and ground state.", "The gap in r²SCAN+rVV10 is typically 20 to 30% too narrow, by our tests."], "values": {"sites": {"Ge": {"Vzz_1e21_V_per_m2": -4.3, "asymmetry": 0.1, "isotope": "73Ge", "quadrupole_coupling_size_MHz": 20.4, "highest_NQR_line_MHz": 3.39}, "O": {"Vzz_1e21_V_per_m2": 11.8, "asymmetry": 0.47, "Vzz_axis": "at 19° to its shortest bond (to Ge)", "isotope": "17O", "quadrupole_coupling_size_MHz": 7.29, "highest_NQR_line_MHz": 2.1}, "Se": {"Vzz_1e21_V_per_m2": -44.1, "asymmetry": 0.4}}}, "structure": {"cell": {"a": 10.067, "b": 4.913, "c": 6.09, "beta": 118.37}, "sites": [["Ge", "4c", 0.1476, 0, 0.499], ["O", "4c", 0.1943, 0.3475, 0.4983], ["Se", "4c", 0.0964, 0.9234, 0.8353]], "relaxed_in": "r²SCAN+rVV10", "starting_structure": "a calculated one from the Alexandria database"}, "ground_state": {"method": "r²SCAN+rVV10", "program": "dft", "energy_above_hull_meV_per_atom": 141, "magnetic_order": "none"}, "notes_on_the_results": {"notes": ["By Löwdin's projections, O's p orbital along the axis of Vzz holds 1.47 electrons, and the two across it 1.78 each on average. These counts move charge from anions to cations, so they compare only between sites with like neighbours, and to about 0.03 electron. In our tests such counts followed large changes of a gradient, but not always those of about 10%.", "The remaining notes are on the crystal's structure and ground state.", "The crystal's relaxation began in space group P1 with 6 atoms in the primitive cell, and ended within 0.03 Å of the higher symmetry of space group C2.", "Another structure of this formula, one from Alexandria in space group P2_1/c, lies 37 meV per atom below the crystal."]}, "run_times": {"this_property": ["r²SCAN+rVV10 single point with electric field gradients (6 atoms, 294 k-points): 10 s on 16 vCPUs (AMD EPYC).", "r²SCAN+rVV10 single point (6 atoms, 294 k-points): 17 s on 16 vCPUs (AMD EPYC).", "Together these used 7.2 vCPU-minutes."]}}